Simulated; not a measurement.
{"formula": "C4H6MnN6O3", "space_group": "P2_1/c", "property": "relaxed structure and formation energy", "method": {"name": "r²SCAN+rVV10", "program": "dft", "known_error": "On molecular and organic crystals with hydrogen in our tests, none with a Hubbard U, it put 14 formation energies 0.1 eV per atom below their measured enthalpies, and made volumes 5% too small, on average. Its competing phases and elements may have used any of our builds. Put on one zero, their energies agreed within 0.13 meV per atom in nine of ten, but about one magnetic run in fifty ended in another state."}, "notes": ["DFT took every step of the relaxation. No distortion of lower symmetry was looked for, except any that an order of spins or orbitals brings, so the crystal may be unstable against one.", "The hull is built from a list of measured and predicted phases of these elements, in the same method. Most of those were relaxed by a learned potential and then loosely by DFT, which in a few left the potential's cell as it was.", "In our tests the cohesive energies of 22 transition metals missed by 0.4 eV per atom on average, and a compound carries its elements' errors in proportion.", "The formation energy leaves out zero-point energy, which matters with so much hydrogen.", "An organic compound can lie far above the hull and still keep, since its bonds change only over high barriers.", "The groups are judged by their atoms' distances, and leave out bonds to metals.", "A label such as Mn1 counts that element's sites, in the structure's order.", "The formation energy is relative to antiferromagnetic δ-Mn (lower in r²SCAN+rVV10 than its usual form), graphite, O₂ molecules, N₂ molecules and H₂ molecules.", "Another structure of this formula may hold other molecules, as an isomer does, and then isn't a form of the same compound.", "Its gap is called direct or indirect in the zone of the magnetic cell, which is twice as large as the crystal's primitive cell and folds its bands.", "Without a U, the gap in r²SCAN+rVV10 of a compound with moments on an open d shell can be several times too narrow.", "r²SCAN+rVV10 can choose the wrong magnetic order, or give one to a crystal that really has none."], "caution": "Some of these results are doubtful; see the notes after them.", "values": {"formation_energy_eV_per_atom": -0.389, "energy_above_hull_meV_per_atom": 230, "cohesive_energy_eV_per_atom": 4.67, "band_gap_eV": 2.99, "gap_is_direct": true, "least_direct_gap_eV": 2.99, "density_g_per_cm3": 1.85, "volume_Å3_per_atom": 10.81, "magnetic_order": "antiferromagnetic", "kind_of_order_is_decided_in_this_method": true, "net_moment_μB_per_formula_unit": 0.0, "covalent_groups_of_non_metals_per_formula_unit": {"C2N3": 2, "H2O": 3}, "dimensions_of_bonding": 2, "is_polar": false, "nearest_neighbours_Å": {"O–H": 0.97, "C–N": 1.17, "Mn–N": 2.13}, "neighbours": {"Mn1 and Mn2": "4 N at 2.13 to 2.22 Å and 2 O at 2.20 to 2.25 Å [MnN₄O₂ octahedron, angles 83 to 97°]", "C1, C2, C3 and C4": "2 N at 1.17 to 1.29 Å (175 to 176° apart)", "O1 and O3": "2 H at 0.98 to 0.99 Å (102 to 103° apart) and 1 Mn at 2.20 to 2.25 Å", "O2": "2 H at 0.97 and 0.98 Å (104° apart)", "N1, N2, N5 and N6": "1 C at 1.17 Å and 1 Mn at 2.13 to 2.22 Å (C–N–Mn 141 to 170°)", "N3 and N4": "2 C at 1.29 Å (121° apart)", "H1": "1 O at 0.97 Å, facing 1 N at 2.25 Å (O–H···N 144°)", "H2, H4 and H5": "1 O at 0.98 to 0.99 Å, facing 1 O at 1.77 to 1.89 Å (O–H···O 143 to 170°)", "H3 and H6": "1 O at 0.98 Å, facing 1 N at 1.88 to 1.99 Å (O–H···N 174 to 177°)"}, "lowest_mixture_of_other_formulas": [{"formula": "NH4CH2O2N", "space_group": "Ibam", "share_of_atoms": 0.458, "formation_energy_eV_per_atom": -0.731, "structure_is_from": "the Materials Project"}, {"formula": "N2", "space_group": "P4_2/mnm", "share_of_atoms": 0.167, "formation_energy_eV_per_atom": -0.047, "structure_is_from": "the Materials Project"}, {"formula": "C", "share_of_atoms": 0.133}, {"formula": "C3H6N6", "space_group": "P2_1/c", "share_of_atoms": 0.125, "formation_energy_eV_per_atom": -0.23}, {"formula": "Mn3O4", "space_group": "I4_1/amd", "share_of_atoms": 0.117, "formation_energy_eV_per_atom": -2.125}], "energy_above_that_mixture_meV_per_atom": 230}, "measured": ["The calculation began from the structure of COD 7027514 (Batten et al., Journal of the Chemical Society Dalton Transactions, 1999, doi:10.1039/a903487k).", "Measured: volume 11.75 Å³/atom (123 K, diffraction)."], "structure": {"cell": {"a": 7.406, "b": 11.062, "c": 12.046, "beta": 118.79}, "sites": [["Mn", "2a", 0, 0, 0], ["Mn", "2d", 0.5, 0, 0.5], ["C", "4e", 0.0696, 0.142, 0.3814], ["C", "4e", 0.1167, 0.1036, 0.7799], ["C", "4e", 0.1441, 0.2415, 0.6521], ["C", "4e", 0.2222, 0.6322, 0.1047], ["O", "4e", 0.339, 0.5422, 0.5885], ["O", "4e", 0.4784, 0.6602, 0.4449], ["O", "4e", 0.3847, 0.6017, 0.8216], ["N", "4e", 0.0448, 0.063, 0.8397], ["N", "4e", 0.1, 0.1709, 0.0907], ["N", "4e", 0.127, 0.6546, 0.1686], ["N", "4e", 0.2001, 0.1408, 0.714], ["N", "4e", 0.2474, 0.134, 0.4187], ["N", "4e", 0.3206, 0.6145, 0.0543], ["H", "4e", 0.3719, 0.6958, 0.3674], ["H", "4e", 0.3775, 0.598, 0.5397], ["H", "4e", 0.2358, 0.5907, 0.7709], ["H", "4e", 0.4015, 0.035, 0.0836], ["H", "4e", 0.5683, 0.0833, 0.7397], ["H", "4e", 0.5713, 0.7274, 0.4885]], "relaxed_in": "r²SCAN+rVV10", "before_relaxation": {"source": "a measured one from the Crystallography Open Database", "space_group": "P2_1/c", "cell": {"a": 7.316, "b": 11.623, "c": 12.02, "beta": 113.09}, "sites": [["Mn", "2a", 0, 0, 0], ["Mn", "2d", 0.5, 0, 0.5], ["C", "4e", 0.0588, 0.1215, 0.3774], ["C", "4e", 0.1047, 0.1121, 0.7754], ["C", "4e", 0.1083, 0.2479, 0.6418], ["C", "4e", 0.2355, 0.6413, 0.1078], ["O", "4e", 0.3253, 0.5341, 0.5859], ["O", "4e", 0.4282, 0.6497, 0.4183], ["O", "4e", 0.4603, 0.6026, 0.836], ["N", "4e", 0.0517, 0.0709, 0.845], ["N", "4e", 0.0598, 0.1682, 0.087], ["N", "4e", 0.1294, 0.652, 0.173], ["N", "4e", 0.1747, 0.1505, 0.6972], ["N", "4e", 0.2239, 0.0967, 0.4141], ["N", "4e", 0.3412, 0.6333, 0.0571], ["H", "4e", 0.3145, 0.6577, 0.3428], ["H", "4e", 0.3533, 0.5791, 0.5407], ["H", "4e", 0.3741, 0.5859, 0.7688], ["H", "4e", 0.3811, 0.0273, 0.0842], ["H", "4e", 0.4286, 0.1045, 0.6711], ["H", "4e", 0.4451, 0.7134, 0.4279]]}}, "notes_on_the_results": {"notes": ["The crystal's relaxation moved far from the starting structure.", "Its volume ends 8% smaller than in the measured structure from which it began. The calculation leaves out thermal and zero-point expansion.", "The strongest bonds, judged by their lengths, form layers, chains and separate H₂O groups, and the shortest contact between those is O–H at 1.77 Å. Between atoms other than H it is O–O at 2.74 Å.", "Started from a learned potential's guess instead, DFT ends with 68 of the 80 atoms over 0.15 Å from the places that are given, by up to 1.29 Å for H, in a cell that is strained by up to 6%. That is 266 meV higher for all 80 atoms together, though on another k-mesh.", "Another structure of this formula, a measured one (COD 7027514) in space group P2_1/c too, lies 3 meV per atom above the crystal, which counts as a tie, and its volume is about 6% larger."]}, "run_times": {"relaxation_and_ground_state": ["The learned potential PET-OMat, first guess at the structure, which DFT may not use (80 atoms): 33 s on 4 vCPUs (AMD EPYC).", "r²SCAN+rVV10 single point, 46 runs (spin-polarised): from 11 s (80 atoms, 12 k-points, light settings) to 91 s (160 atoms, 30 k-points, light settings) on 16 vCPUs, summing to 24 min.", "r²SCAN+rVV10 relaxation, 14 runs (spin-polarised): from 40 s (80 atoms, 12 k-points, 8 steps) to 4.5 min (160 atoms, 6 k-points, 19 steps) on 16 vCPUs (AMD EPYC), summing to 20 min.", "r²SCAN+rVV10 single point with band energies, 2 runs (160 atoms, 3×3×3 k-mesh, spin-polarised): 3.9 min (bands at 31 k-points) and 5.6 min (bands at 42 k-points) on 16 vCPUs (AMD EPYC).", "Together these used 14 vCPU-hours."]}}